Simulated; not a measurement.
{"formula": "KTl(SeH)2", "space_group": "I4/m", "property": "electric field gradients and quadrupole couplings", "method": {"name": "r²SCAN", "program": "dft", "known_error": "In our tests on 74 crystals, 83 quadrupole couplings of various elements lay typically 10% from the measured ones, and within 25% four times in five, though small ones can be far off."}, "notes": ["The gradients are for atoms at rest. Vzz is the tensor's principal value of largest size. A coupling is the size of eQVzz/h, for the isotope's tabulated quadrupole moment Q (Stone, IAEA, INDC(NDS)-0833, 2021).", "Spin–orbit coupling is left out, which can move the gradients at and beside Tl. In our tests it moved some heavy elements' by next to nothing, and Bi's in Bi₂Se₃ by over half.", "We haven't compared a gradient at Tl with measurement, so the known error doesn't cover it.", "Our tests had no ²H.", "The remaining notes are on the crystal's structure and ground state.", "The gap in r²SCAN is typically 20 to 30% too narrow, by our tests.", "With spin–orbit coupling a gap in r²SCAN is usually too narrow, so it needn't be nearer the real one than the gap without."], "values": {"sites": {"K": {"Vzz_1e21_V_per_m2": -0.37, "asymmetry": 0.0, "Vzz_axis": "along c", "isotope": "39K", "quadrupole_coupling_size_MHz": 0.533, "highest_NQR_line_MHz": 0.267}, "Tl": {"Vzz_1e21_V_per_m2": -1.31, "asymmetry": 0.0}, "H": {"Vzz_1e21_V_per_m2": 1.55, "asymmetry": 0.0, "isotope": "2H", "quadrupole_coupling_size_MHz": 0.107, "highest_NQR_line_MHz": 0.081}, "Se": {"Vzz_1e21_V_per_m2": 36.8, "asymmetry": 0.04}}}, "structure": {"cell": {"a": 7.904, "c": 8.962}, "sites": [["K", "4d", 0, 0.5, 0.25], ["Tl", "4e", 0, 0, 0.2202], ["H", "8h", 0.2513, 0.3965, 0], ["Se", "8h", 0.209, 0.7432, 0]], "relaxed_in": "r²SCAN", "starting_structure": "a calculated one, made by putting other elements into a structure from the Materials Project or the Crystallography Open Database and relaxing it with the learned potential PET-OMat"}, "ground_state": {"method": "r²SCAN", "program": "dft", "energy_above_hull_meV_per_atom": 12, "magnetic_order": "none"}, "run_times": {"this_property": ["r²SCAN single point with electric field gradients (12 atoms, 192 k-points): 21 s on 4 vCPUs (Intel Xeon)."]}}